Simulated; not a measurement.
{"subject": "Segregation of Si in place of Mo to the coincidence interface of tetragonal MoSi2(110) with bcc Ta(110)", "series": ["Guests in place of Mo at the coincidence interface of tetragonal MoSi2(110) with bcc Ta(110), in which the guest changes", "Si in place of Mo at the interfaces of MoSi2 (C11b), in which the other material or the faces that meet changes"], "method": "Plane-wave PAW r²SCAN, at a cutoff of 450 eV, with no spin–orbit coupling, zero-point energy or entropy. The periodic cell has 164 sites and one guest for every 1.06 nm² of the interface, 9.1 Å from its images. Its size is fixed, and its second interface, whose atoms are held, is 13.6 Å away across the MoSi2. The learned potential PET-MAD proposed forms at the interface from 30 starts. r²SCAN relaxed 5 of those forms, mostly the likeliest to be lowest. The perfect crystal, in a cell of 81 sites, was searched likewise. A guest beside a vacancy wasn't tried, and a large one may lie lower there. Nor was it tried on the sites of the Ta or inside that, where it may lie lower. Relaxations ran to 0.015 eV/Å, looser than the program's default, on 4 k-points with a Gaussian smearing of 0.25 eV. Each energy is a single point on 22 k-points, at a smearing of 0.15 eV, with a search for lower electronic states, extrapolated to no smearing. In those the program solves a few k-points and interpolates to the rest, which isn't its default, and the search's trials take a coarser mesh. The other cells' meshes are about as dense. The other methods are such single points on r²SCAN's lowest structures, scaled to their own volume of MoSi2: PBEsol (300 eV, lengths × 0.9978) and RPBE (300 eV, lengths × 1.0101). Neighbours are an element's atoms up to 1.25 times as far as its nearest. A segregation energy is a form's energy less that of the guest's lowest form in the perfect crystal, so a negative one means that the interface binds it. The perfect crystal's lowest form was also relaxed in r²SCAN in a cell of 432 sites. That changes its lowest energy by -0.42 eV in r²SCAN, -0.34 eV in PBEsol and -0.31 eV in RPBE, and the segregation energies count from there. Whether the guest would dissolve or precipitate isn't tested.", "known_errors": "In our tests on 6 cases at interfaces, twice the area moved the lowest segregation energy by 0.04 eV on average (8% of the mean size, and at most 0.11 eV), and the change in the work of separation by 0.07 eV on average (8% of the mean size, and at most 0.18 eV). Harder searches on other potentials found a form over 0.05 eV lower, in the bulk or at the interface, in none of 20 random cases, and on the faces in 4 of 20. None of those tests had a compound wire or SiO2. In MoSi2 and WSi2 a defect's energy can converge slowly with the cell's size. So a weak binding's sign may differ at a lower coverage. ", "lab_check": "Too few measurements could be compared to pass or fail our segregation energies at interfaces. Against the only one, a loosely measured enthalpy at Al's interface with Al₂O₃, r²SCAN bound the guest too weakly, by 57% of the measured size.", "clean_interface": {"method": "r²SCAN", "surface_cells_of_wire_and_partner": [3, 7], "angle_between_their_shortest_lattice_vectors_deg": 24.7, "wire_strain_percent": 0, "partner_principal_strains_percent": [1.4, -3.1], "wire_thickness_A": 13.6, "partner_thickness_A": 9.4, "wire_atoms_in_a_full_layer": 18, "wire_atoms_added_at_the_interface": 0, "wires_outer_layers": [{"atoms": 18, "spacing_from_the_partners_first_layer_A": 2.33}], "pairs_across_the_interface": {"Mo-Ta": {"shortest_A": 2.72, "within_3.89_A": {"pairs_per_nm2": 18.8, "mean_A": 3.07}}, "Si-Ta": {"shortest_A": 2.63, "within_3.37_A": {"pairs_per_nm2": 26.4, "mean_A": 2.77}}}, "work_of_separation_J_m2": 4.39, "work_of_parting_one_layer_within_the_wire_J_m2": 3.89, "found_by": "learned potentials' searches over translations and the number of the wire's formula units, with the lowest forms relaxed in r²SCAN. The orientation and termination were chosen, and the interface was kept sharp."}, "in_the_perfect_crystal": [{"form": "in place of Mo", "r²SCAN": {"site_without_the_guest": {"neighbours": "10 Si at a mean 2.60 Å and 4 Mo at a mean 3.20 Å", "Voronoi_volume_A3": 13.3}, "guest_off_that_site_A": 0.4, "guest_to_neighbours_A": {"Si": [2.43, 2.43, 2.64, 2.64, 2.68, 2.68, 2.68, 2.69, 2.97, 2.97], "Mo": [2.92, 2.92, 3.54, 3.54]}, "guest_Voronoi_volume_A3": 13.9, "largest_move_of_the_host_A": 0.17, "guest_Bader_charge_e": 0.02}}], "at_the_interface": [{"form": "in place of Mo, 1.2 Å from the plane", "such_places_per_nm2": 3.77, "r²SCAN": {"site_without_the_guest": {"neighbours": "8 Si at a mean 2.59 Å, 3 Ta at a mean 2.99 Å and 2 Mo at a mean 3.15 Å", "Voronoi_volume_A3": 13.9}, "guest_off_that_site_A": 0.44, "guest_to_neighbours_A": {"Si": [2.47, 2.53, 2.67, 2.73, 2.74, 2.78, 2.84, 2.91], "Ta": [2.66, 2.7, 2.95], "Mo": [2.9]}, "guest_Voronoi_volume_A3": 14.4, "largest_move_of_the_host_A": 0.21, "guest_Bader_charge_e": -0.25, "segregation_energy_eV": -3.04}}, {"form": "in place of Mo, 1.2 Å from the plane (the roomiest site)", "such_places_per_nm2": 1.88, "r²SCAN": {"site_without_the_guest": {"neighbours": "8 Si at a mean 2.61 Å, 2 Ta at a mean 2.79 Å and 2 Mo at a mean 3.16 Å", "Voronoi_volume_A3": 14.0}, "guest_to_neighbours_A": {"Si": [2.51, 2.53, 2.65, 2.65, 2.71, 2.73, 2.75, 2.77], "Ta": [2.72, 2.73], "Mo": [3.02, 3.05]}, "guest_Voronoi_volume_A3": 14.2, "largest_move_of_the_host_A": 0.21, "guest_Bader_charge_e": -0.28, "segregation_energy_eV": -2.83}}, {"form": "in place of Mo, 3.4 Å from the plane (the tightest site)", "such_places_per_nm2": 1.88, "r²SCAN": {"site_without_the_guest": {"neighbours": "10 Si at a mean 2.61 Å and 4 Mo at a mean 3.19 Å", "Voronoi_volume_A3": 13.4}, "guest_off_that_site_A": 0.54, "guest_to_neighbours_A": {"Si": [2.43, 2.45, 2.64, 2.68, 2.7, 2.71, 2.73, 2.77], "Mo": [2.71, 2.72]}, "guest_Voronoi_volume_A3": 14.2, "largest_move_of_the_host_A": 0.4, "guest_Bader_charge_e": -0.03, "segregation_energy_eV": -1.01}}], "lowest_form": {"segregation_energy_eV": {"r²SCAN": -3.04, "PBEsol": -2.81, "RPBE": -2.75}, "agreement": "The methods agree on the sign. In r²SCAN, PBEsol and RPBE the interface binds the guest. They span 0.29 eV, or 10% of the largest."}, "cohesion": {"method": "The cell is parted between its two materials by 13 Å of vacuum, with a dipole correction, and relaxed. The change in the work of separation is the guest's energy on the faces less that in its lowest form at the interface (Rice and Wang's measure), so a positive one strengthens it and a negative one embrittles it. This is ideal brittle parting, with no plasticity, and it matters only as far as the guest gathers there. r²SCAN relaxed 2 of the potential's forms on the faces. The two materials stay joined at the cell's second interface.", "lab_check": "This sort missed its lab check, of the sign of a guest's effect on adhesion. With the guest in the lowest form that counted on either face, r²SCAN (in some cases r²SCAN+rVV10) had the right sign in 12 of 13 cases where it lowers a measured adhesion, and in 6 of 11 where it raises one (3 of 11 before we found values on oxides' faces unsound, and stopped counting them). With the guest kept on the wire's face those were 9 of 13 and 9 of 11. Most of the measurements are loose, and a bare face can be far more reactive than a real one.", "with_the_guest_on_the_face_of_the_wire": {"form": "in place of Mo, 0.3 Å beneath the outermost plane of the face of MoSi2", "r²SCAN": {"site_without_the_guest": {"neighbours": "8 Si at a mean 2.59 Å and 2 Mo at a mean 3.15 Å"}, "guest_to_neighbours_A": {"Si": [2.48, 2.48, 2.77, 2.77, 2.77, 2.77, 2.77, 2.77], "Mo": [2.96, 2.96]}, "largest_move_of_the_host_A": 0.17, "guest_Bader_charge_e": -0.27, "change_in_work_function_eV": 0.19, "segregation_energy_eV": -4.46}, "change_in_work_of_separation_eV_per_guest": {"r²SCAN": -1.42, "PBEsol": -1.4, "RPBE": -1.31}, "at_this_coverage": {"r²SCAN": {"J_m2": -0.21, "percent_of_the_clean_work": -4.9}}, "agreement": "The methods agree on the sign. In r²SCAN, PBEsol and RPBE it lowers the work of this parting, which isn't the easiest. They span 0.11 eV, or 8% of the largest."}, "with_the_guest_on_the_face_of_the_other_material": {"form": "1.6 Å beyond the outermost plane of the face of Ta, with one Mo site left empty on the other face", "r²SCAN": {"site_without_the_guest": {"neighbours": "8 Si at a mean 2.59 Å and 2 Mo at a mean 3.15 Å"}, "guest_to_neighbours_A": {"Ta": [2.48, 2.48, 2.71, 2.71]}, "largest_move_of_the_host_A": 0.19, "guest_Bader_charge_e": -0.84, "change_in_work_function_eV": 0.0, "segregation_energy_eV": -4.89}, "change_in_work_of_separation_eV_per_guest": {"r²SCAN": -1.85, "PBEsol": -1.43, "RPBE": -1.6}, "at_this_coverage": {"r²SCAN": {"J_m2": -0.28, "percent_of_the_clean_work": -6.4}}, "agreement": "The methods agree on the sign. In r²SCAN, PBEsol and RPBE it lowers the work of separation of the interface. They span 0.42 eV, or 23% of the largest."}, "notes_on_the_results": {"doubts": ["The clean MoSi2 parts more easily within itself, so this isn't where the joint would break, and its own atoms may also gain by staying on the other face."]}}, "structure": {"about": "The lowest form at the interface, relaxed in r²SCAN, in Å, from the guest outwards. The interface is normal to z.", "cell": [[-4.539, 7.837, 0.0], [-9.013, -7.837, 0.0], [0.0, 0.0, 23.066]], "atoms": "Si 0.00 0.00 0.00; Si 0.12 2.47 -0.06; Si -2.25 1.15 0.02; Ta 0.96 -1.31 2.11; Si 2.52 0.86 -0.08; Ta -1.66 -0.21 2.11; Si 1.34 0.18 -2.37; Si -0.90 -1.11 -2.34; Si -2.19 -1.71 -0.05; Si 0.16 -2.84 -0.10; Mo -0.92 1.51 -2.29; Si 2.39 -1.65 -0.17; Ta 1.27 1.59 2.13; Mo 1.33 -2.40 -2.44; Ta -1.31 2.63 2.21; Si 1.31 2.84 -2.39; Si -3.20 0.25 -2.34; Mo -2.12 3.59 -0.24; Ta -1.91 -2.95 2.28; Mo 2.45 3.47 -0.22; Mo -4.35 -0.39 -0.14; Si 3.59 -1.09 -2.42; Si -0.94 -3.69 -2.38; Ta 3.87 0.54 2.21; Mo 3.57 1.52 -2.38; Mo -3.18 -2.37 -2.34; Ta -0.16 0.72 4.56; Mo 0.18 -0.42 -4.63; Ta 0.63 -4.10 2.18; Mo 4.70 -0.45 -0.23; Ta 3.52 -2.32 2.15; Mo -2.07 -4.31 -0.16; Si 0.17 4.84 -0.14; Si -0.94 4.15 -2.40; Ta -4.20 0.99 2.30; Si -3.22 2.85 -2.38; Ta -0.44 -2.08 4.58; Si 0.17 2.17 -4.63; Si -2.06 0.88 -4.62; Ta 2.40 -0.41 4.58; Si 4.76 2.07 -0.03; Ta 1.56 4.44 2.18; Si -4.34 -3.06 -0.09; Si 2.46 0.89 -4.64; Ta -4.51 -1.77 2.28; Si -2.08 -1.74 -4.63; Si 2.45 -1.73 -4.66; Si 0.14 -5.55 -0.09; Si 0.20 -3.04 -4.66; Ta -3.04 -0.97 4.60; Ta -2.74 1.83 4.61; Ta 4.19 3.34 2.21; Ta 0.15 3.52 4.60; Ta 2.71 2.41 4.57; Si 3.57 4.14 -2.39; Ta 2.12 -3.21 4.57; Si -5.45 -1.08 -2.36; Mo 1.32 5.44 -2.40; Mo -2.08 3.48 -4.63; Mo 2.44 3.49 -4.64; Si 5.84 0.22 -2.39; Mo -4.32 -0.42 -4.63; Si -3.18 -5.01 -2.37; Si 2.47 5.99 -0.03; Ta -2.27 -5.69 2.28; Mo 4.71 -0.42 -4.65; Mo -2.06 -4.34 -4.64; Si 0.19 4.81 -4.65; Ta -0.78 -4.87 4.60; Mo -0.93 -6.30 -2.36; Ta -3.39 -3.75 4.61; Ta 4.98 -1.50 4.57; Si 4.69 2.18 -4.64; Si -4.31 -3.03 -4.64; Si 1.30 0.22 -6.90; Si -0.93 -1.07 -6.90; Ta -1.59 -0.15 6.90; Ta 1.00 -1.26 6.93; Mo -0.95 1.54 -6.89; Ta 5.31 1.29 4.62; Ta 1.30 1.55 6.91; Si -2.05 -6.98 -0.10; Ta -5.66 0.16 4.61; Si 0.19 -5.66 -4.64; Mo 1.32 -2.38 -6.90; Ta -1.27 2.66 6.94; Si 1.32 2.85 -6.90; Ta 3.04 5.21 4.61; Si -3.22 0.23 -6.91; Ta -1.90 -2.92 6.90; Ta 1.95 7.26 2.21; Si 3.59 -1.07 -6.91; Si -0.95 -3.69 -6.91; Mo 3.57 1.54 -6.90; Ta 3.86 0.45 6.94; Mo -3.19 -2.38 -6.90; Ta 0.68 -4.06 6.90; Si 2.43 6.10 -4.65; Si -0.97 4.14 -6.91; Ta 3.56 -2.36 6.91; Si -3.20 2.85 -6.91; Ta -4.17 0.99 6.91; Ta 1.59 4.36 6.94; Ta -4.51 -1.81 6.91; Si -2.04 -6.94 -4.64; Ta 4.18 3.25 6.90; Si 3.55 4.14 -6.91; Si -5.44 -1.06 -6.91; Mo 1.30 5.46 -6.90; Si 5.83 0.23 -6.91; Si -3.18 -4.98 -6.91; Mo 0.17 -0.40 -9.16; Ta -2.25 -5.72 6.91; Ta -0.13 0.62 9.33; Mo -0.93 -6.30 -6.91; Si 0.17 2.19 -9.15; Si -2.08 0.91 -9.16; Si 2.44 0.89 -9.16; Si -2.08 -1.70 -9.19; Ta -0.48 -2.19 9.32; Si 2.44 -1.72 -9.16; Si 0.18 -3.01 -9.17; Ta 2.44 -0.41 9.35; Ta -3.03 -1.00 9.24; Ta -2.75 1.72 9.32; Ta 0.17 3.50 9.35; Ta 2.73 2.47 9.33; Mo -2.10 3.52 -9.16; Mo 2.44 3.48 -9.16; Ta 2.14 -3.30 9.33; Ta 1.91 7.16 6.90; Mo -4.33 -0.42 -9.19; Mo 4.71 -0.43 -9.16; Si 0.17 4.81 -9.16; Mo -2.07 -4.33 -9.19; Ta -0.76 -4.92 9.24; Ta -3.38 -3.74 9.24; Si 4.70 2.18 -9.17; Si -4.32 -3.05 -9.19; Ta 5.00 -1.45 9.33; Si 0.19 -5.62 -9.19; Ta -5.65 0.18 9.24; Ta 5.36 1.37 9.32; Ta 3.09 5.29 9.32; Si 2.43 6.09 -9.17; Mo -0.98 1.61 -11.35; Si 1.28 0.31 -11.43; Si -1.00 -0.92 -11.51; Mo 1.29 -2.31 -11.35; Si -2.05 -6.96 -9.19; Si 1.33 2.78 -11.43; Si -3.23 0.28 -11.45; Mo 3.59 1.49 -11.35; Si 3.60 -1.14 -11.43; Si -0.96 -3.64 -11.45; Mo -3.20 -2.37 -11.41; Si -0.99 4.23 -11.43; Si -3.27 3.00 -11.51; Mo 1.32 5.40 -11.35; Si 3.61 4.01 -11.51; Si -5.45 -1.11 -11.45; Si -3.18 -5.02 -11.45; Si 5.88 0.09 -11.51; Mo -0.93 -6.29 -11.41"}, "run_times": ["relaxations with the learned potential PET-MAD, which propose the guest's sites, 3 runs (81 to 164 atoms): 37 to 174 s each on 16 vCPUs (AMD EPYC, Intel Xeon).", "r²SCAN relaxation, 14 runs (81 to 164 atoms): 62 to 1,490 s each on 8 vCPUs (AMD EPYC, Intel Xeon).", "r²SCAN single point, with a search for lower electronic states, in the DFT code, 4 runs (81 atoms): 231 to 327 s each on 8 vCPUs (AMD EPYC).", "PBEsol stresses of the perfect crystal, for its lattice, in the DFT code (3 atoms): 20 s on 16 vCPUs (AMD EPYC).", "PBEsol single point, with a search for lower electronic states, in the DFT code, 4 runs (81 atoms): 78 to 168 s each on 8 vCPUs (AMD EPYC, Intel Xeon).", "RPBE stresses of the perfect crystal, for its lattice, in the DFT code (3 atoms): 19 s on 16 vCPUs (AMD EPYC).", "RPBE single point, with a search for lower electronic states, in the DFT code, 4 runs (81 atoms): 99 to 144 s each on 8 vCPUs (AMD EPYC).", "r²SCAN single point, with a search for lower electronic states, in the DFT code, 7 runs (164 atoms): 48 to 197 s each on one H200.", "PBEsol single point, with a search for lower electronic states, in the DFT code, 5 runs (164 atoms): 21 to 29 s each on one H200.", "RPBE single point, with a search for lower electronic states, in the DFT code, 5 runs (164 atoms): 21 to 32 s each on one H200.", "rev-vdW-DF2 stresses of the perfect crystal, for its lattice, in the DFT code (3 atoms): 36 s on 16 vCPUs (Intel Xeon).", "rev-vdW-DF2 single point, with a search for lower electronic states, in the DFT code, 2 runs (81 atoms): 112 to 207 s each on 8 vCPUs (AMD EPYC, Intel Xeon).", "r²SCAN relaxation (432 atoms): 30 s on one H100.", "r²SCAN single point, with a search for lower electronic states, in the DFT code, 2 runs (432 atoms): 45 to 69 s each on one H100.", "PBEsol single point, with a search for lower electronic states, in the DFT code, 2 runs (432 atoms): 21 to 35 s each on one H100.", "RPBE single point, with a search for lower electronic states, in the DFT code, 2 runs (432 atoms): 20 to 32 s each on one H100.", "rev-vdW-DF2 single point, with a search for lower electronic states, in the DFT code, 2 runs (432 atoms): 21 to 34 s each on one H100."]}